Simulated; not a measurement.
{"formula": "NaTlZrCl6", "space_group": "P-31c", "property": "refractive index and optical absorption", "method": {"name": "r²SCAN+rVV10 by independent particles, moved to HSE06's gap, without excitons, local fields, phonons or spin–orbit coupling", "program": "dft", "known_error": "In our tests on 54 crystals with direct gaps over 1.2 eV, it missed the refractive index measured below the gap by 3% on average, while Abbe numbers were about a quarter too high, and absorption near the edge was often only half the measured."}, "notes": ["If p, d or f levels of Tl form a band edge, spin–orbit coupling mixes them, which can brighten a weak or forbidden transition, though not one that parity forbids.", "The onsets share the error of HSE06's gap. In our tests on 150 semiconductors to which it gave 1 to 4 eV, HSE06 missed the measured gap by 0.3 eV on average, and was up to about 1 eV too narrow in ionic ones.", "In our tests on five halides of Tl or Pb, HSE06's gap with the coupling was 0.4 to 1.0 eV narrower than the measured one.", "The remaining notes are on the crystal's structure and ground state.", "The gap of a halide in r²SCAN+rVV10 is typically 25 to 35% too narrow, by our tests."], "caution": "Some of these results are doubtful; see the notes after them.", "structure": {"cell": {"a": 6.933, "c": 12.784}, "sites": [["Na", "2c", "1/3", "2/3", 0.25], ["Tl", "2b", 0, 0, 0], ["Zr", "2d", "2/3", "1/3", 0.25], ["Cl", "12i", 0.0304, 0.3904, 0.637]], "relaxed_in": "r²SCAN+rVV10", "starting_structure": "a calculated one from the Alexandria database"}, "values": {"refractive_index_at_long_wavelengths": 1.84, "electronic_permittivity": 3.37, "refractive_index_at_589_nm": 1.89, "refractive_index_at_589_nm_by_polarisation": {"across c": 1.89, "along c": 1.9}, "birefringence_at_long_wavelengths": 0.009, "birefringence_at_589_nm": 0.013, "abbe_number": 20, "onset_of_direct_absorption_at_1_per_μm_eV": 4.07, "onset_above_band_gap_eV": 0.32, "onset_of_direct_absorption_at_10_per_μm_eV": 4.23, "direct_absorption_at_589_nm_per_μm": 0, "efficiency_of_an_ideal_solar_cell_0.5_μm_thick_by_direct_absorption_percent": 0.0}, "ground_state": {"method": "r²SCAN+rVV10", "program": "dft", "energy_above_hull_meV_per_atom": 32, "magnetic_order": "none"}, "notes_on_the_results": {"notes": ["Every transition is moved up by 0.70 eV, which makes the least direct gap 3.94 eV, as in HSE06. The band gap in HSE06 is 3.74 eV, and without phonons nothing is absorbed between the two.", "The transition across r²SCAN+rVV10's least direct gap, at Γ, is weak: its Kane energy 2|p|²/m is 0.31 eV, as a mean over polarisations (0.47 across c and 0.00 along c). That is summed over the 3 transitions within about 0.03 eV of the lowest. The first transition at that point whose mean Kane energy is 1 eV or more lies 0.75 eV higher.", "The polarisations' onsets lie close together: their spread, from where one reaches 1 per μm to where all do, is 0.06 eV.", "Up to 11 eV, the mean ε₂, smoothed by 0.1 eV, has peaks of 2.6 at 4.4 eV, 5.0 at 5.4 eV and 4.0 at 7.7 eV.", "Spin–orbit coupling, which is left out, narrows the least direct gap by 0.07 eV, and may move the onsets by as much."]}, "run_times": {"this_property": ["HSE06 single point with band energies (18 atoms, 12 k-points, bands at 3 k-points): 28 s on 16 vCPUs (Intel Xeon).", "r²SCAN+rVV10 single point with independent-particle optics (18 atoms, 48 k-points, 180 bands, k·p interpolation between the k-points): 65 s on 4 vCPUs (Intel Xeon).", "r²SCAN+rVV10 single point with independent-particle optics (18 atoms, 48 k-points, 1 k-point for the optics, 50 empty bands): 38 s on 4 vCPUs (Intel Xeon).", "Together these used 14 vCPU-minutes."]}}